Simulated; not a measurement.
{"formula": "K2Fe3(P2O7)2·2H2O", "space_group": "P2_1/c", "property": "relaxed structure and formation energy", "method": {"name": "r²SCAN+U (U = 2.5 eV on Fe)", "program": "dft", "known_error": "On oxides and halides with a U in our tests, it missed measured formation enthalpies by 0.03 eV per atom and volumes by 1% on average. Its competing phases and elements may have used any of our builds. Put on one zero, their energies agreed within 0.13 meV per atom in nine of ten, but about one magnetic run in fifty ended in another state."}, "notes": ["The hull is built from a list of measured and predicted phases of these elements, in the same method. Most of those were relaxed by a learned potential and then loosely by DFT, which in a few left the potential's cell as it was.", "The energies of the metals with a U, and of O₂, F₂ and Cl₂, each have a shift that is fitted to measured formation enthalpies.", "A label such as Fe1 counts that element's sites, in the structure's order.", "The formation energy is relative to bcc K, Fe's fitted energy, H₂ molecules, black P (measured enthalpies usually start from red P or else from white P, which lies higher) and O₂'s fitted energy.", "Our list of phases has no other structure of this formula, so none was compared.", "In our tests on oxides, the gap in r²SCAN with a U missed measured ones by 0.5 eV on average, and was about as often too wide as too narrow.", "r²SCAN+U can choose the wrong magnetic order, or give one to a crystal that really has none."], "caution": "Some of these results are doubtful; see the notes after them.", "values": {"formation_energy_eV_per_atom": -2.096, "energy_above_hull_meV_per_atom": 0, "band_gap_eV": 3.23, "gap_is_direct": true, "least_direct_gap_eV": 3.23, "density_g_per_cm3": 3.03, "volume_Å3_per_atom": 11.92, "magnetic_order": "antiferromagnetic", "kind_of_order_is_decided_in_this_method": true, "net_moment_μB_per_formula_unit": 0.0, "dimensions_of_bonding": 3, "is_polar": false, "nearest_neighbours_Å": {"H–O": 0.98, "P–O": 1.5, "Fe–O": 2.03, "K–O": 2.72}, "neighbours": {"K": "7 O at 2.72 to 3.01 Å [1 more O at 3.37 Å]", "Fe1 and Fe2": "6 O at 2.03 to 2.23 Å [FeO₆ octahedron, angles 74 to 98°]", "H1 and H2": "1 O at 0.98 Å, facing 1 O at 1.74 Å (O–H···O 160 to 166°)", "P1 and P2": "4 O at 1.50 to 1.65 Å", "O1, O2 and O4": "1 P at 1.52 to 1.53 Å and 2 Fe at 2.09 to 2.23 Å", "O3 and O7": "1 P at 1.52 Å, 1 Fe at 2.03 to 2.21 Å (P–O–Fe 124 to 127°) and 1 K at 2.72 to 2.93 Å", "O5": "2 P at 1.63 and 1.65 Å (128° apart) and 2 K at 2.89 and 3.01 Å", "O6": "2 H at 0.98 Å (104° apart), 1 Fe at 2.18 Å and 1 K at 2.92 Å", "O8": "1 P at 1.50 Å and 2 K at 2.75 and 2.76 Å"}, "shortest_distances_of_other_pairs_Å": {"Fe–Fe": 3.19}, "lowest_mixture_of_other_formulas": [{"formula": "KH2PO4", "space_group": "Fdd2", "share_of_atoms": 0.552, "formation_energy_eV_per_atom": -2.038, "structure_is_from": "the Materials Project"}, {"formula": "Fe3(PO4)2", "space_group": "P2_1/c", "share_of_atoms": 0.448, "formation_energy_eV_per_atom": -2.156, "structure_is_from": "the Materials Project"}], "energy_above_that_mixture_meV_per_atom": -5}, "measured": ["Measured at 173 K: a = 9.152 Å, b = 8.174 Å, c = 9.315 Å and β = 98.86° (Yang et al., Acta Crystallographica E, 2012; COD 2234913). The relaxed volume is 0.4% larger. In the measured cell, the relaxed fractional coordinates put every atom but H within 0.11 Å of its measured place, and every H within 0.25 Å. A measured place of H is often rough, above all where it was found with X-rays, which hardly see H and put it too near the atom that it is bonded to.", "Measured: volume 11.87 Å³/atom (173 K, diffraction)."], "structure": {"cell": {"a": 9.095, "b": 8.207, "c": 9.347, "beta": 97.94}, "sites": [["K", "4e", 0.4229, 0.2285, 0.0192], ["Fe", "2a", 0, 0, 0], ["Fe", "4e", 0.1388, 0.6427, 0.9981], ["H", "4e", 0.2193, 0.0362, 0.7298], ["H", "4e", 0.3806, 0.5045, 0.2078], ["P", "4e", 0.0988, 0.1988, 0.2896], ["P", "4e", 0.3041, 0.5638, 0.7319], ["O", "4e", 0.0078, 0.2039, 0.1404], ["O", "4e", 0.0353, 0.079, 0.389], ["O", "4e", 0.1344, 0.1366, 0.8601], ["O", "4e", 0.1848, 0.6254, 0.6128], ["O", "4e", 0.2596, 0.1261, 0.2636], ["O", "4e", 0.2798, 0.4952, 0.1547], ["O", "4e", 0.3053, 0.6526, 0.8747], ["O", "4e", 0.4553, 0.5493, 0.6849]], "relaxed_in": "r²SCAN+U (U = 2.5 eV on Fe)", "before_relaxation": {"source": "a measured one from the Crystallography Open Database", "space_group": "P2_1/c", "cell": {"a": 9.152, "b": 8.174, "c": 9.315, "beta": 98.86}, "sites": [["K", "4e", 0.4256, 0.2284, 0.0183], ["Fe", "2a", 0, 0, 0], ["Fe", "4e", 0.1368, 0.6411, 0.9965], ["H", "4e", 0.23, 0.027, 0.722], ["H", "4e", 0.355, 0.509, 0.198], ["P", "4e", 0.1003, 0.1989, 0.2905], ["P", "4e", 0.305, 0.5624, 0.7324], ["O", "4e", 0.0075, 0.2056, 0.1405], ["O", "4e", 0.0389, 0.077, 0.3891], ["O", "4e", 0.1346, 0.1362, 0.8624], ["O", "4e", 0.186, 0.6235, 0.6113], ["O", "4e", 0.2603, 0.1281, 0.264], ["O", "4e", 0.275, 0.5058, 0.158], ["O", "4e", 0.3065, 0.6515, 0.8752], ["O", "4e", 0.4552, 0.5477, 0.6871]]}}, "notes_on_the_results": {"notes": ["DFT reaches this structure both by itself and after a learned potential has taken the relaxation's first steps. No distortion of lower symmetry was looked for, except any that an order of spins or orbitals brings, so the crystal may be unstable against one.", "Through its 6 O, Fe1 shares edges with 2 Fe, and corners with 6 P. Through its 6 O, Fe2 shares edges with 2 Fe, and corners with 5 P. Through its 4 O, P1 shares corners with 5 Fe and 1 P (P–O–P 128°). Through its 4 O, P2 shares corners with 3 Fe and 1 P (P–O–P 128°). That count leaves out K.", "The relaxed crystal is itself among the listed phases, one from the Materials Project, and the Materials Project or the COD lists a sample in its space group.", "Occupations of the d shells' natural orbitals, out of 1 for each spin, with U = 2.5 eV on Fe: Fe1, majority 1.00 × 3, 0.99 × 2 and minority 0.99, 0.09, 0.08, 0.03 × 2; Fe2, majority 1.00 × 3, 0.99 × 2 and minority 0.99, 0.11, 0.06, 0.03, 0.02.", "The electrons with a U may settle in several states, and this is the lowest that a search found in this cell.", "The band gap is direct, at Γ. The valence bands are as high at the zone-boundary point k = (0.5, 0, 0), to within 0.01 eV. Here k is in the reciprocal axes of the conventional cell."]}, "run_times": {"relaxation_and_ground_state": ["The learned potential PET-OMat, first guess at the structure, which DFT may not use (58 atoms): 15 s on 4 vCPUs (AMD EPYC).", "r²SCAN+U single point, 31 runs: from 9 s (58 atoms, 3×3×3 k-mesh, light settings) to 3.6 min (58 atoms, 54 k-points, spin-polarised) on 16 vCPUs, summing to 30 min.", "r²SCAN+U search for the lowest filling of the orbitals, 3 runs (58 atoms, spin-polarised, light settings): from 3.2 min to 14 min (both of those: 4 k-points) on 16 vCPUs (AMD EPYC), summing to 24 min.", "r²SCAN+U relaxation, 2 runs (58 atoms, spin-polarised): 72 s (12 k-points, 9 steps) and 2.4 min (3×3×3 k-mesh, 13 steps) on 16 vCPUs (AMD EPYC).", "r²SCAN+U single point with band energies, 2 runs (58 atoms, 54 k-points, spin-polarised): 87 s (bands at 29 k-points) and 2.5 min (bands at 95 k-points) on 16 vCPUs (AMD EPYC).", "Together these used 16 vCPU-hours."]}}